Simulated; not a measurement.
{"formula": "Ca2Ag5Ga5", "space_group": "Pmmm", "property": "optical response and colour of a metal", "method": {"name": "r²SCAN", "program": "dft", "known_error": "In our tests on 21 metals, its reflectance near 633 nm missed the measured one by 4 percentage points in the median, but by 19 to 28 in copper, TiN and AuAl₂, and in an earlier test by 38 in VN."}, "notes": ["The spectrum is that of independent particles, without local fields or spin–orbit coupling. The free electrons' damping isn't calculated, but taken as 0.1 eV. The transitions between bands are smeared by 0.1 eV, and their lifetimes, which would smooth peaks and dips, are left out.", "A reflectance is a flat surface's at normal incidence, and the colour is that of its mirror reflection in daylight. They and ε are means over polarisations. The film is free-standing and has that mean ε, and the sunlight is AM1.5G. The sphere is far smaller than the wavelength, and a value for a range is a mean over photon energy.", "r²SCAN puts the filled d bands of Ag too high, so any transitions from them begin too low, in a true metal by some tenths of an eV.", "The lowest plasmon is taken as the first energy at which ε₁ rises through zero with an ε₂ under 2, or under 5 if that zero is sharp. The strongest peak of energy loss can lie far higher. Over 8 eV ε₁ often grazes zero, so the plasmon can be many eV wide, and another zero could have counted. Its energy hasn't been tested against measurement."], "structure": {"cell": {"a": 4.455, "b": 5.412, "c": 9.604}, "sites": [["Ca", "1a", 0, 0, 0], ["Ca", "1g", 0, 0.5, 0.5], ["Ag", "1d", 0.5, 0, 0.5], ["Ag", "2q", 0, 0, 0.321], ["Ag", "2r", 0, 0.5, 0.164], ["Ga", "1f", 0.5, 0.5, 0], ["Ga", "4v", 0.5, 0.253, 0.2531]], "relaxed_in": "r²SCAN", "starting_structure": "a calculated one from the Alexandria database"}, "values": {"unscreened_plasma_energy_of_free_electrons_eV": 5.63, "least_unscreened_plasma_energy_over_polarisations_eV": 5.03, "polarisation_of_plasmon_and_onset": "along a", "lowest_plasmon_eV": 11.59, "interband_onset_eV": null, "reflectance_percent": {"450 nm": 59, "550 nm": 59, "633 nm": 62, "650 nm": 64}, "permittivity_at_633_nm": {"ε1": -9.3, "ε2": 14}, "interband_ε2": {"0.5 eV": 80, "0.75 eV": 49, "1 eV": 26, "1.25 eV": 22, "1.5 eV": 21, "2 eV": 13, "3 eV": 10, "5 eV": 4.9}, "plasmonic_quality_−ε1/ε2_at_633_nm": 0.68, "colour_CIELAB": {"L*": 82, "a*": 0, "b*": 0, "C*": 1}, "sunlight_absorbed_by_an_opaque_piece_percent": 31, "daylight_through_a_10_nm_film_percent": 28, "width_of_hyperbolic_range_eV": 0.0, "absorption_of_a_small_sphere_in_water_um2_per_um3": {"400 to 700 nm": 19, "700 to 1350 nm": 4.5}, "mean_interband_ε2_from_800_to_2500_nm": 35}, "ground_state": {"method": "r²SCAN", "program": "dft", "energy_above_hull_meV_per_atom": 62, "magnetic_order": "none"}, "notes_on_the_results": {"notes": ["The free electrons' plasma energy is 5.63 eV (6.2 along a, 5.6 along b and 5.0 along c). The plasmon is given for light polarised along a, where the crystal conducts best. That polarisation's ε₁ first rises through zero at 2.04 eV, but with an ε₂ of 9.8 that is too damped to count as a plasmon. The lowest zero that is sharp, or has little loss, is the plasmon at 11.59 eV.", "For light polarised along a, the ε₂ of the transitions between bands is already over 1 at 0.3 eV, the lowest energy that is looked at, so no onset is given. A clear window, in which it stays under 1 just above the plasmon, is looked for only where the plasmon lies under 5 eV.", "At 633 nm, by axis, ε is −3.0 + 9.3i along a, −12 + 16i along b and −13 + 16i along c. Depending on the polarisation, it reflects 49% along a, 68% along b and 69% along c, a contrast of 20 points.", "The absorption of a small sphere of it in water has no strong, clear peak between 0.5 and 5 eV, but rises to 109 μm² per μm³ by 5 eV. The sphere's plasmon needs ε₁ near −3.5 and a small ε₂.", "From 2.04 eV to 2.35 eV, ε₁ is negative for one polarisation and positive for another. But to count as hyperbolic it has to be larger in size than ε₂ in both, and no such range is 0.05 eV wide. Within that stretch it comes nearest at 2.16 eV, where ε is 4.4 + 14i along a, −10 + 15i along b and −9.6 + 12i along c."]}, "run_times": {"this_property": ["r²SCAN single point with independent-particle optics (12 atoms, 252 k-points, 126-point k-mesh for the optics, 171 bands, k·p interpolation between the k-points): 2.5 min on 4 vCPUs (AMD EPYC)."]}}